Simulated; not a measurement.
{"formula": "MgMo0.75Cr0.25O4", "space_group": "C2/m", "property": "random alloy", "of": {"alloy": "MgMo1-xCrxO4", "x": 0.25}, "method": {"name": "r²SCAN on a special quasirandom cell of 120 atoms, at 0 K and without the entropy of mixing; the gap is HSE06's without spin–orbit coupling, self-consistent on one k-point, plus what a dense mesh adds in the end members, and with degenerate band edges averaged", "program": "The DFT code, and icet 4.0 for the arrangement", "known_error": "We have no test on chromates, and in our tests on 35 oxides of other early transition metals with wide gaps, HSE06 lay 1.0 eV above the measured edge of absorption on average."}, "notes": ["In our tests two codes' mixing energies differed by up to 1.3 meV per atom, which here would be 0.04 eV in the interaction parameter.", "The distances are means over each shared site's 4 nearest atoms.", "Cr is spread evenly over 2 kinds of site, though real atoms may prefer one.", "Coordinates of k are in the reciprocal axes of the conventional cell."], "caution": "Some of these results are doubtful; see the notes after them.", "structure": {"cell": {"a": 10.207, "b": 9.236, "c": 6.967, "beta": 106.49}, "sites": [["Mg", "4g", 0, 0.1796, 0], ["Mg", "4i", 0.2019, 0, 0.3599], [{"Mo": 0.75, "Cr": 0.25}, "4h", 0, 0.2512, 0.5], [{"Mo": 0.75, "Cr": 0.25}, "4i", 0.2712, 0, 0.9063], ["O", "4i", 0.1411, 0, 0.0389], ["O", "4i", 0.203, 0, 0.65], ["O", "8j", 0.042, 0.1536, 0.3078], ["O", "8j", 0.1345, 0.3458, 0.0272], ["O", "8j", 0.139, 0.355, 0.6071]], "relaxed_in": "r²SCAN", "starting_structure": "one between the relaxed MgMoO4 and MgCrO4, both begun in the structure of MgMoO4, which is a measured one from the Crystallography Open Database"}, "values": {"band_gap_eV": 4.06, "band_gap_with_spin_orbit_eV": 4.06, "gap_type": null, "bowing_at_this_x_eV": null, "end_members_gaps_in_this_structure_eV": {"MgMoO4": 5.2, "MgCrO4": 3.78}, "mixing_energy_meV_per_atom": 3.5, "interaction_parameter_eV_per_shared_site": 0.112, "formation_energy_eV_per_atom": -2.431, "density_g_per_cm3": 3.66, "volume_Å3_per_atom": 13.12, "volume_above_vegards_law_percent": 0.0, "mean_nearest_neighbour_distances_Å": {"Mo–O": 1.77, "Cr–O": 1.65}}, "ground_state": {"method": "r²SCAN", "program": "dft", "energy_above_hull_meV_per_atom": 7}, "notes_on_the_results": {"notes": ["The conduction bottom has only 26% of its weight at zone-boundary point k = (1, 0, −0.5), unlike an end member's, so the gap counts as neither direct nor indirect. It may be narrower in a larger cell.", "The bowing has no value, since a band edge is unlike the end members'. Taken as they stand, the gaps would give 4.86 eV.", "That figure is of the gap from Γ to zone-boundary point k = (1, 0, −0.5), which is 5.36 eV in MgMoO4 and 3.81 in MgCrO4.", "Among measured and predicted phases the hull is of MgMoO4 (C2/m) and MgCrO4 (Cmcm), and lies 4 meV per atom below the end members in this structure, from which the mixing energy is taken.", "The structure is the supercell's average, in MgMoO4's symmetry, and the atoms lie up to 0.21 Å from its sites. A learned potential took the relaxation's first steps, and DFT finished it.", "The formation energy is relative to hcp Mg, bcc Mo, antiferromagnetic bcc Cr and O₂ molecules."]}, "run_times": {"this_property": ["r²SCAN single point (24 atoms, 36 k-points, spin-polarised): 7 s on 16 vCPUs (Intel Xeon).", "r²SCAN single point (24 atoms, 120 k-points): 38 s on 4 vCPUs (Intel Xeon Platinum 8375C).", "r²SCAN relaxation (24 atoms, 36 k-points, 5 steps): 14 s on 4 vCPUs (Intel Xeon 6975P-C).", "r²SCAN single point with band energies, 4 runs (24 atoms, 36 k-points): from 4 s (bands at 20 k-points) to 16 s (bands at 76 k-points) on 16 vCPUs (AMD EPYC), summing to 34 s.", "The learned potential PET-OMat, first guess at the structure, which DFT may not use (24 atoms): 13 s on 4 vCPUs (AMD EPYC).", "r²SCAN single point, 3 runs (24 atoms): from 21 s (36 k-points, spin-polarised) to 23 s (40 k-points) on 4 vCPUs (Intel Xeon), summing to 67 s.", "r²SCAN single point, 2 runs (24 atoms): 13 s (45 k-points, spin-polarised) and 18 s (147 k-points) on 16 vCPUs (Intel Xeon).", "r²SCAN relaxation, 3 runs: from 10 s (24 atoms, 36 k-points, 5 steps) to 62 s (120 atoms, 2×2×2 k-mesh, 4 steps) on 16 vCPUs (Intel Xeon), summing to 83 s.", "r²SCAN single point with band energies, 3 runs: from 7 s (24 atoms, 36 k-points, bands at 20 k-points) to 79 s (120 atoms, 1 k-point, bands at 7 k-points) on 16 vCPUs (Intel Xeon), summing to 97 s.", "r²SCAN single point with band energies, 2 runs (24 atoms, 5 k-points, bands at 5 k-points): 11 to 12 s each on 4 vCPUs (Intel Xeon).", "The learned potential PET-MAD, relaxations of the shaken end members, with the choice of their supercell (120 atoms): 73 s on 4 vCPUs (Intel Xeon).", "HSE06 single point with band energies, 4 runs (24 atoms, bands at 5 k-points): from 24 s (5 k-points) to 61 s (18 k-points) on 16 vCPUs (Intel Xeon), summing to 2.6 min.", "icet and the learned potential PET-MAD, search for a special quasirandom structure, and its relaxation to start DFT from (120 atoms): 52 s on 4 vCPUs (Intel Xeon).", "r²SCAN+SOC single point with band energies, 2 runs (24 atoms, 5 k-points, bands at 5 k-points): 10 to 13 s each on 16 vCPUs (Intel Xeon).", "HSE06 single point with unfolded bands (120 atoms, 1 k-point, bands at 5 k-points): 66 min on 16 vCPUs (Intel Xeon).", "Together these used 20 vCPU-hours.", "Its runs, timed or not, include those on its pure end members."]}}